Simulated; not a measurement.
{"material": "amorphous Ge₃₈As₃₁Te₃₁", "nominal_atomic_percent": {"As": 31.0, "Ge": 38.0, "Te": 31.0}, "how_its_cells_were_made": "A learned potential (a NEP) cooled 6 melts of about 100 atoms (starting temperature 1200 K) at 0.7 K/ps, under 0.3 GPa, and another, PET-MAD, annealed them. VASP, in r²SCAN+rVV10 without spin, then relaxed each glass's atoms and volume at 0 K. The melts were cooled under a load, which was chosen to bring six trial glasses near their measured densities. So fast a quench leaves more disorder than a real glass has, and the composition may really crystallise or unmix.", "cell": "Number 6 of 6. One cell's values scatter about the glass's.", "atoms_in_the_cell": {"As": 32, "Ge": 39, "Te": 32}, "structure": {"method": "A learned potential's quench, last relaxed in r²SCAN+rVV10 by our DFT code.", "cubic_cell_side_angstrom": 14.346, "positions_angstrom": {"As": [[12.01, 6.61, 7.06], [13.09, 6.44, 4.75], [12.01, 5.36, 12.14], [10.66, 4.96, 1.86], [7.04, 2.88, 1.92], [0.36, 5.03, 9.07], [8.96, 6.48, 5.03], [10.09, 4.41, 4.21], [6.17, 9.04, 6.66], [7.13, 8.88, 2.9], [9.37, 7.82, 2.98], [3.94, 3.04, 0.53], [1.0, 6.77, 5.83], [3.91, 4.09, 7.47], [2.44, 9.63, 7.24], [9.99, 0.65, 4.02], [1.57, 13.31, 1.34], [3.61, 5.09, 11.93], [4.47, 10.84, 6.6], [1.51, 3.07, 0.21], [14.33, 5.72, 11.43], [6.85, 12.43, 4.98], [4.72, 4.68, 9.75], [8.74, 6.31, 1.15], [10.71, 4.46, 10.26], [1.98, 9.51, 14.2], [1.35, 9.09, 5.05], [4.89, 7.44, 5.29], [5.13, 7.09, 9.53], [4.56, 12.13, 13.23], [14.24, 7.25, 8.01], [13.41, 0.75, 12.95]], "Ge": [[9.48, 11.49, 7.85], [10.2, 11.15, 12.04], [14.09, 0.3, 4.67], [7.14, 7.31, 11.48], [7.45, 12.79, 7.33], [3.54, 13.02, 9.84], [7.62, 10.12, 4.97], [6.92, 3.7, 10.16], [8.44, 2.57, 3.91], [13.09, 3.95, 4.98], [2.68, 7.6, 1.34], [4.22, 9.72, 12.3], [13.91, 10.13, 0.12], [1.46, 3.85, 12.15], [7.88, 10.11, 0.87], [4.77, 2.54, 2.92], [3.29, 8.58, 3.63], [6.79, 12.1, 14.22], [6.71, 5.29, 2.16], [8.45, 13.23, 3.28], [12.74, 11.09, 12.41], [5.49, 11.87, 8.65], [14.13, 1.08, 7.14], [10.36, 0.89, 8.6], [7.07, 2.08, 5.89], [12.35, 4.54, 8.4], [2.95, 0.33, 11.91], [4.45, 5.62, 0.99], [6.63, 5.79, 4.59], [11.36, 7.73, 11.58], [11.23, 1.21, 1.99], [9.17, 10.24, 9.95], [13.74, 12.14, 1.67], [1.35, 0.71, 13.86], [3.47, 6.65, 7.32], [7.99, 0.77, 7.79], [3.22, 11.42, 0.78], [0.91, 11.6, 7.83], [6.18, 4.24, 6.5]], "Te": [[11.58, 12.92, 8.4], [4.34, 10.95, 3.08], [4.99, 1.8, 12.83], [6.54, 13.97, 1.66], [8.08, 4.87, 8.18], [4.97, 0.87, 5.01], [1.48, 1.96, 10.38], [5.8, 8.13, 13.79], [11.94, 13.59, 0.27], [7.6, 4.73, 12.43], [1.08, 3.14, 6.03], [6.52, 10.25, 10.48], [2.07, 10.88, 10.24], [12.94, 12.35, 4.12], [2.74, 7.29, 10.77], [6.44, 1.15, 9.82], [9.68, 7.71, 9.54], [14.25, 13.04, 11.46], [8.61, 13.15, 12.62], [10.12, 2.87, 0.35], [0.42, 6.34, 1.94], [10.67, 1.91, 10.97], [9.77, 8.98, 13.51], [13.52, 2.21, 2.8], [2.53, 13.84, 7.53], [12.72, 7.92, 0.81], [9.89, 11.46, 2.07], [3.37, 4.74, 3.44], [2.17, 14.27, 3.66], [13.33, 9.27, 10.64], [10.09, 9.94, 5.88], [11.58, 2.49, 6.86]]}}, "density": {"method": "The volume that VASP's r²SCAN+rVV10 gave after the learned potential's quench.", "known_error": "It was about 4% under the measured density in 32 chalcogenide glasses and films.", "g_per_cm3": 5.24}, "thermal_conductivity": {"method": "Calculated by the harmonic theory of Allen and Feldman, in r²SCAN+rVV10 without spin, by our plane-wave PAW DFT code. That relaxed the cell's atoms again at its volume, to 0.003 eV/Å, and found its force constants by perturbation theory, at 300 eV and Γ. They were interpolated to 4×4×4 wavevectors. The long-ranged forces of the Born charges are left out in this cell, where the filled and empty levels at that k-point, which may be a defect's, lie within 0.5 eV, and the levels there are smeared by 0.05 eV. A mode's diffusivity sums its couplings to the others by the heat flux, and we gave that sum's delta function a Gaussian's standard deviation of 0.39 meV, which is four spacings of the lower half of the modes. The modes have Bose–Einstein statistics, and the structure is frozen at every temperature. Anharmonicity, the long free paths of sound waves, any electrons' heat and a film's interfaces are left out.", "known_error": "It usually reads low, and it failed its check on changes. For about 35 chalcogenide glasses and films at room temperature, it gave a median of about 0.75 of the measured value, and 0.6 to 1.15 for eight in ten. Most bulk selenides read about 0.7, as did Ge₂Sb₂Te₅, the best-measured film, while one laboratory's films and two Te-rich glasses mostly read high. It followed the changes among bulk Ge–Ga–Se glasses, but among like tellurides it did worse than assuming none. Other temperatures are unchecked, and many such glasses soften or crystallise below 600 K.", "at_300_k_w_per_m_k": 0.169, "along_x_y_and_z_at_300_k_w_per_m_k": [0.165, 0.183, 0.159], "by_temperature_w_per_m_k": {"100 K": 0.152, "150 K": 0.162, "200 K": 0.166, "250 K": 0.168, "300 K": 0.169, "400 K": 0.17, "500 K": 0.171, "600 K": 0.171}}, "run_times": ["r²SCAN+rVV10 relaxation, perturbation theory and Allen–Feldman sums in our DFT code (103 atoms): 1,042 s on 16 vCPUs (AMD EPYC)."]}